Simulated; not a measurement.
{"formula": "Zr9S2", "space_group": "I4_1/amd", "property": "plasma frequency and Fermi velocity", "method": {"name": "r²SCAN", "program": "The DFT code and BoltzTraP2 26.3.1", "known_error": "In our tests on 28 metals, its plasma frequencies missed the measured ones by 13% in the median and were mostly too high, most of all in the magnets Fe and FeSn, at 1.7 and 2.6 times the measured."}, "notes": ["BoltzTraP2 interpolated the bands from 1189 irreducible k-points. The sums over the Fermi surface are at 300 K, without spin–orbit coupling. The plasma frequency is Drude's, unscreened. All electrons are taken to have one mean free path λ, which isn't calculated. Correlations that make electrons heavier are left out."], "structure": {"origin_choice": 2, "cell": {"a": 9.814, "c": 19.215}, "sites": [["Zr", "8e", 0, 0.25, 0.0089], ["Zr", "16f", 0.1785, 0, 0], ["Zr", "16h", 0, 0.03, 0.8572], ["Zr", "16h", 0, 0.0782, 0.5702], ["Zr", "16h", 0, 0.1039, 0.3009], ["S", "16g", 0.2721, 0.5221, 0.875]], "relaxed_in": "r²SCAN", "starting_structure": "a measured one from the Crystallography Open Database"}, "values": {"plasma_frequency_eV": 1.27, "rms_fermi_velocity_1e5_m_per_s": 1.19, "resistivity_times_mean_free_path_1e-16_ohm_m2": 39.3, "lowest_plasma_frequency_eV": 1.25, "highest_plasma_frequency_eV": 1.31, "resistivity_times_mean_free_path_along_best_axis_1e-16_ohm_m2": 37.3, "resistivity_times_mean_free_path_along_worst_axis_1e-16_ohm_m2": 40.4}, "ground_state": {"method": "r²SCAN", "program": "dft", "energy_above_hull_meV_per_atom": 0, "magnetic_order": "none"}, "notes_on_the_results": {"notes": ["The plasma frequency is 1.25 eV in the ab plane and 1.31 along c, with a root mean square of 1.27.", "The resistivity times λ is 40.4 × 10⁻¹⁶ Ω m² in the ab plane and 37.3 along c, with a harmonic mean of 39.3."]}, "run_times": {"this_property": ["r²SCAN single point with band energies, 13 runs (44 atoms, 75 k-points): from 21 s (bands at 12 k-points) to 4.2 min (bands at 396 k-points) on 16 vCPUs (AMD EPYC), summing to 38 min.", "BoltzTraP2, band interpolation and Boltzmann transport, 6 runs (44 atoms): from 3 s (22 bands, 12 irreducible k-points) to 17 s (24 bands, 1,189 irreducible k-points) on 4 vCPUs (AMD EPYC), summing to 35 s.", "Together these used 10 vCPU-hours."]}}